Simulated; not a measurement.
{"property": "binding energies and charge levels of a defect pair", "host": "monoclinic HfO₂", "formula": "HfO2", "space_group": "P2_1/c", "defect": "Ba on a site of Hf next to an interstitial F", "symbol": "Ba_Hf–F_i", "method": "The defects' values and the gaps are calculated by DFT, and not measured. The main ones are the hybrid HSE06's, with PBE0's and r²SCAN's beside them where those were obtained. The program is the DFT code, a plane-wave PAW code, at 420 eV, with one mean-value k-point in each supercell. In every functional the cell is held at r²SCAN's lattice, and the host's sites and the distances between them are r²SCAN's. At each charge r²SCAN relaxed many starts in the small cell (sites, bonds made or broken, spins and random moves), and the best of those in the main cell. HSE06 then relaxed the best few at the charges that might be stable, with further starts where a carrier might settle on one atom. PBE0, whose gap is wider, relaxed HSE06's lowest states again. Charged cells have Kumagai and Oba's correction (Phys. Rev. B 89, 195205), by our own code, with the static permittivity. Band edges are the perfect crystal's in the same functional, a hybrid's from a coarse mesh plus r²SCAN's change to a fine one, and they aren't shifted to the measured gap. As a check of the size, r²SCAN's lowest structures were relaxed again in the large cell. There is no spin–orbit coupling, dispersion term or vibrational energy. Each run's spin is collinear and fixed. Open shells with no net spin were tried only on dangling bonds in a covalent crystal, or where some moments had turned over by themselves. Holes on separate anions were mostly tried only with parallel spins, so their net spin is undecided.", "known_error": "Against 60 measured levels of pairs, most of them in Si and none a deep one in an oxide, this method's HSE06 missed by 0.09 eV on average and by at most 0.42, so close levels or spins may be in the wrong order, and 14 of the 60 came out metastable or at or beyond a band's edge. Against 18 measured binding energies HSE06 missed by 0.21 eV on average and by at most 0.74, nearly always binding too strongly. Other functionals' values weren't checked against measurements. Levels in wide-gap oxides and nitrides are probably less sure, since they move with the share of exact exchange. The large cell moved about 95% of r²SCAN's levels and bindings by 0.09 eV or less, though it tends to move a layered host's further. Searching 61 defects again, with three times the random moves, found a lower state in HSE06 for 5 of them, by 0.2 to 0.5 eV, and at 7 of 183 stable charges.", "definitions": "The two parts are nearest neighbours of their kinds of site, and an interstitial lies beside its partner or on an atom beside it. A binding energy is the separate parts' energy less the pair's, so it's positive where they attract. At a fixed charge the parts share it in the cheapest way that their counted states allow, which may leave a hole (h⁺) or an electron (e⁻) to the crystal. At a given Fermi level each has its own stable charge, and electrons come and go at that level. A neutral defect is the lowest of its neutral state and its charged ones with their carriers given to the crystal, at the band's edge or self-trapped. Each charge has the lowest sites, shape and spin that were found for it, so a level may join states on unlike sites. Levels are thermodynamic. Stable charges, structures and unlabelled values are HSE06's. A level at or just beyond an edge is of a localised state, and may lie inside the real gap, above all where HSE06's is too narrow. Another functional's values are for the same charges, from its own valence band, and may lie outside its own gap. They're left out where no such state was obtained in it, or its lowest isn't counted. A state isn't counted if a carrier has over 30% of its weight spread on the far half of the atoms, so shallow, hydrogen-like levels are missing, and such a donor or acceptor shows as charged across the gap. Nor is one in which the host breaks down at an extreme charge, by joining its anions with more holes than the parts bring or by further atoms leaving their sites, though most that have a milder charge's shape do count, as do most pairs with v_O at +2. Such states weren't searched in full. A state's energy is its cell's less the perfect cell's, with its electrons exchanged at the valence band's top and no reservoir for its atoms. Its nearest atoms are in Å from its middle. An atom's moment is the spin in its share of the cell, which can be a neighbour's dangling bond's. A small v is a vacancy.", "notes_with_values_in_HSE06_unless_they_name_another_method": ["Some of these results are doubtful; see the notes after them."], "band_gap_eV": {"HSE06": 5.69, "PBE0": 6.45, "r2SCAN": 4.59}, "binding_energies": {"at_fixed_charge": [{"reaction": "Ba_Hf(0) + F_i(0) → Ba_Hf–F_i(0)", "binding_eV": {"HSE06": 1.49, "PBE0": 1.5, "r2SCAN": 1.51, "r2SCAN_in_the_large_cell": 1.54}}, {"reaction": "Ba_Hf(0) + F_i(-1) → Ba_Hf–F_i(-1)", "binding_eV": {"HSE06": 1.82, "PBE0": 1.83, "r2SCAN": 1.77, "r2SCAN_in_the_large_cell": 1.78}}, {"reaction": "Ba_Hf(-2) + F_i(-1) → Ba_Hf–F_i(-3)", "binding_eV": {"HSE06": 0.53, "PBE0": 0.54, "r2SCAN": 0.54, "r2SCAN_in_the_large_cell": 0.55}}], "by_fermi_level_in_HSE06": [{"fermi_level": "the host's own trapped hole's", "reaction": "Ba_Hf(+1) + F_i(+1) + 2 e⁻ → Ba_Hf–F_i(0)", "binding_eV": {"HSE06": 0.46}}, {"fermi_level": "mid-gap", "reaction": "Ba_Hf(-2) + F_i(-1) → Ba_Hf–F_i(-3)", "binding_eV": {"HSE06": 0.53}}, {"fermi_level": "the conduction band's bottom", "reaction": "Ba_Hf(-2) + F_i(-1) → Ba_Hf–F_i(-3)", "binding_eV": {"HSE06": 0.53}}], "between_neutral_defects_in_HSE06": {"binding_eV": {"HSE06": 1.49}, "with_their_carriers_in_the_crystal": []}}, "stable_charges_in_HSE06": [0, -1, -3], "charge_transition_levels": [{"transition": "(0/-1)", "above_valence_band_eV": {"HSE06": 0.94, "PBE0": 1.33, "r2SCAN": 0.35, "r2SCAN_in_the_large_cell": 0.38}, "below_conduction_band_in_HSE06_eV": 4.75}, {"transition": "(-1/-3)", "above_valence_band_eV": {"HSE06": 2.21, "PBE0": 2.6, "r2SCAN": 1.4, "r2SCAN_in_the_large_cell": 1.42}, "below_conduction_band_in_HSE06_eV": 3.47}], "levels_of_metastable_charges_between": [{"transition": "(-1/-2)", "above_valence_band_eV": {"HSE06": 2.59, "r2SCAN": 1.61}, "below_conduction_band_in_HSE06_eV": 3.1}, {"transition": "(-2/-3)", "above_valence_band_eV": {"HSE06": 1.84, "r2SCAN": 1.2}, "below_conduction_band_in_HSE06_eV": 3.84}], "parts_alone": {"Ba_Hf": {"stable_charges_in_HSE06": [1, 0, -2], "charge_transition_levels": [{"transition": "(+1/0)", "above_valence_band_eV": {"HSE06": 0.71, "r2SCAN": 0.14}, "below_conduction_band_in_HSE06_eV": 4.97}, {"transition": "(0/-2)", "above_valence_band_eV": {"HSE06": 1.57, "PBE0": 1.95, "r2SCAN": 0.79, "r2SCAN_in_the_large_cell": 0.81}, "below_conduction_band_in_HSE06_eV": 4.12}], "levels_of_metastable_charges_between": [{"transition": "(0/-1)", "above_valence_band_eV": {"HSE06": 1.62, "PBE0": 2.01, "r2SCAN": 0.71, "r2SCAN_in_the_large_cell": 0.7}, "below_conduction_band_in_HSE06_eV": 4.06}, {"transition": "(-1/-2)", "above_valence_band_eV": {"HSE06": 1.51, "PBE0": 1.89, "r2SCAN": 0.88, "r2SCAN_in_the_large_cell": 0.92}, "below_conduction_band_in_HSE06_eV": 4.18}]}, "F_i": {"stable_charges_in_HSE06": [1, 0, -1], "charge_transition_levels": [{"transition": "(+1/0)", "above_valence_band_eV": {"HSE06": 0.52, "PBE0": 0.9, "r2SCAN": -0.06, "r2SCAN_in_the_large_cell": -0.06}, "below_conduction_band_in_HSE06_eV": 5.17}, {"transition": "(0/-1)", "above_valence_band_eV": {"HSE06": 1.28, "PBE0": 1.66, "r2SCAN": 0.61, "r2SCAN_in_the_large_cell": 0.62}, "below_conduction_band_in_HSE06_eV": 4.41}]}}, "states": [{"method": "HSE06", "charge": 0, "stable_for_fermi_levels_eV": [0.0, 0.94], "net_spin_μB": 1, "structure": "One O lies between the sites, with 1 O at 1.45 Å, 3 Hf at 2.09 to 2.89 Å and 1 Ba at 2.70 Å. One F lies 0.98 Å from a 3-fold site of O, with 3 Hf at 2.17 to 2.67 Å, 6 O at 2.28 to 2.71 Å and 1 Ba at 2.39 Å. One Ba lies on a 7-fold site of Hf, with 1 F at 2.39 Å and 7 O at 2.39 to 2.70 Å. Its largest moments, in μB, are 0.73 on O.", "energy_eV": {"HSE06": 8970.259}, "of_which_Kumagai_Oba_correction_eV": 0, "nearest_atoms": ["O 0.16 -1.54 -0.20", "F -1.26 0.58 0.06", "Ba 1.10 0.96 0.14", "O 0.00 -2.62 0.75", "Hf -1.81 -1.47 0.49", "O -2.85 -0.45 -1.20", "Hf -1.32 0.80 -2.24", "O -2.37 2.38 -1.02", "O 2.10 -0.56 1.69", "O 0.19 3.15 0.57", "O 2.55 -0.56 -1.22", "O 0.37 1.82 -2.10", "O 2.44 2.29 1.84", "O 2.94 2.35 -1.06", "O 0.57 -3.51 -1.89", "O -3.28 -0.32 1.49", "O -0.86 -0.78 2.29", "Hf -3.87 1.15 0.02", "O -0.09 -0.78 -2.76", "O -2.72 2.22 1.65", "Hf 1.65 -1.89 -2.51", "Hf 1.33 -4.17 0.00", "O -2.33 -2.95 -0.93"], "next_state_found": {"method": "HSE06", "higher_by_eV": {"HSE06": 0.04}, "net_spin_μB": 1, "structure": "One F lies between the sites, with 3 Hf at 2.14 to 2.67 Å, 6 O at 2.35 to 2.64 Å and 1 Ba at 2.41 Å. One Ba lies on a 7-fold site of Hf, with 7 O at 2.38 to 2.80 Å and 1 F at 2.41 Å. One O lies between the sites, with 1 O at 1.44 Å, 3 Hf at 2.12 to 2.60 Å and 1 Ba at 2.80 Å. A 3-fold site of O is empty, 1.04 Å from the F, 1.83 Å from the Ba and 1.62 Å from the O. Its largest moments, in μB, are 0.73 on O."}}, {"method": "HSE06", "charge": -1, "stable_for_fermi_levels_eV": [0.94, 2.21], "net_spin_μB": 0, "structure": "One O lies between the sites, with 1 O at 1.45 Å, 3 Hf at 2.10 to 2.84 Å and 1 Ba at 2.71 Å. One F lies 0.92 Å from a 3-fold site of O, with 3 Hf at 2.15 to 2.69 Å, 6 O at 2.27 to 2.77 Å and 1 Ba at 2.40 Å. One Ba lies on a 7-fold site of Hf, with 7 O at 2.39 to 2.71 Å and 1 F at 2.40 Å.", "energy_eV": {"HSE06": 8971.199}, "of_which_Kumagai_Oba_correction_eV": 0.05, "nearest_atoms": ["O 0.15 -1.55 -0.16", "F -1.26 0.57 0.04", "Ba 1.11 0.98 0.12", "O -0.05 -2.62 0.79", "Hf -1.84 -1.45 0.49", "O -2.89 -0.42 -1.19", "Hf -1.35 0.84 -2.23", "O -2.39 2.40 -1.00", "O 0.05 3.01 0.79", "O 2.08 -0.54 1.72", "O 0.34 1.87 -2.10", "O 2.57 -0.57 -1.24", "O 2.45 2.31 1.84", "O 2.92 2.38 -1.07", "O 0.54 -3.48 -1.88", "O -0.89 -0.75 2.30", "O -3.30 -0.29 1.49", "Hf -3.88 1.20 0.03", "O -0.11 -0.75 -2.74", "O -2.76 2.23 1.67", "Hf 1.62 -1.87 -2.51", "Hf 1.30 -4.14 0.01", "O -2.35 -2.92 -0.92"], "next_state_found": {"method": "HSE06", "higher_by_eV": {"HSE06": 0.36}, "net_spin_μB": 0, "structure": "One O lies between the sites, with 1 O at 1.45 Å, 2 Hf at 2.03 to 2.77 Å and 1 Ba at 2.95 Å. One Ba lies on a 7-fold site of Hf, with 7 O at 2.34 to 2.95 Å and 1 F at 2.57 Å. One F lies 0.78 Å from a 3-fold site of O, with 2 Hf at 2.09 to 2.32 Å, 4 O at 2.32 to 2.65 Å and 1 Ba at 2.57 Å."}}, {"method": "HSE06", "charge": -2, "stable_for_fermi_levels_eV": null, "net_spin_μB": 1, "structure": "One Ba lies on a 7-fold site of Hf, with 7 O at 2.38 to 2.61 Å and 1 F at 2.50 Å. One F lies between the sites, with 3 Hf at 2.14 to 2.58 Å, 6 O at 2.39 to 2.52 Å and 1 Ba at 2.50 Å. One O lies between the sites, with 3 O at 2.03 to 2.61 Å, 3 Hf at 2.14 to 2.73 Å, 1 F at 2.41 Å and 1 Ba at 2.56 Å. A 3-fold site of O is empty, 1.83 Å from the Ba, 1.32 Å from the F and 1.22 Å from the O. Its largest moments, in μB, are 0.54 on O and 0.40 on O.", "energy_eV": {"HSE06": 8973.784}, "of_which_Kumagai_Oba_correction_eV": 0.278}, {"method": "HSE06", "charge": -3, "stable_for_fermi_levels_eV": [2.21, 5.69], "net_spin_μB": 0, "structure": "One O lies between the sites, with 3 Hf at 1.97 to 2.81 Å, 2 O at 2.37 to 2.54 Å, 1 F at 2.45 Å and 1 Ba at 2.50 Å. One Ba lies on a 7-fold site of Hf, with 7 O at 2.38 to 2.63 Å and 1 F at 2.53 Å. One F lies between the sites, with 3 Hf at 2.19 to 2.61 Å, 7 O at 2.32 to 2.79 Å and 1 Ba at 2.53 Å. A 3-fold site of O is empty, 1.07 Å from the O, 1.83 Å from the Ba and 1.51 Å from the F.", "energy_eV": {"HSE06": 8975.626}, "of_which_Kumagai_Oba_correction_eV": 0.666, "nearest_atoms": ["O 0.10 1.00 0.86", "Ba -1.36 -0.73 -0.19", "F 1.07 -0.45 -0.85", "Hf 1.33 1.69 -0.52", "Hf 0.91 -0.37 2.18", "Hf 1.75 -0.46 -3.04", "O 2.53 -2.03 -1.76", "O 3.05 0.62 -1.54", "O -0.41 0.85 3.17", "O -0.41 -2.81 -0.82", "O 0.64 1.20 -2.52", "O -2.37 0.82 -1.74", "O -0.67 -1.61 2.03", "O 2.59 0.60 1.13", "O 2.00 -2.05 0.91", "O -2.84 0.83 1.21", "O -2.78 -2.05 -1.89", "Hf 3.53 -0.90 -0.10", "O -0.35 2.87 -0.91", "O -3.23 -2.11 1.02", "Hf -1.89 2.09 2.53", "O 0.02 -1.51 -3.34", "O 2.04 3.16 0.88", "O -0.79 3.62 1.79"], "next_state_found": {"method": "HSE06", "higher_by_eV": {"HSE06": 0.14}, "net_spin_μB": 0, "structure": "One O lies between the sites, with 3 Hf at 2.04 to 2.39 Å, 5 O at 2.34 to 2.62 Å, 1 F at 2.48 Å and 1 Ba at 2.54 Å. One Ba lies 0.37 Å from a 7-fold site of Hf, with 7 O at 2.36 to 2.70 Å and 1 F at 2.53 Å. One F lies between the sites, with 2 Hf at 2.08 to 2.27 Å, 4 O at 2.27 to 2.51 Å and 1 Ba at 2.53 Å. A 3-fold site of O is empty, 1.51 Å from the O, 1.75 Å from the Ba and 1.17 Å from the F."}}], "search": {"charges_tried": [-5, -4, -3, -2, -1, 0, 1], "r2SCAN_relaxations_in_the_small_cell": 413, "r2SCAN_relaxations_in_the_main_cell": 43, "HSE06_relaxations": 36}, "host_crystal": {"lattice": "relaxed in r²SCAN", "primitive_cell_Å": ["5.1140 0.0000 -0.0063", "0.0000 5.1815 0.0000", "-0.8642 0.0000 5.2243"], "atoms_Å": ["Hf 0.8923 0.2168 1.5230", "Hf 3.3574 4.9648 3.6950", "Hf 3.7896 2.8075 1.0828", "Hf 0.4602 2.3740 4.1351", "O -0.1845 3.8465 2.7241", "O 4.4343 1.3350 2.4938", "O 4.0022 1.2557 5.1060", "O 0.2476 3.9258 0.1120", "O 1.6318 0.8613 3.4243", "O 2.6180 4.3202 1.7937", "O 2.1859 3.4521 4.4058", "O 2.0639 1.7294 0.8121"], "static_permittivity_in_r2SCAN_xx_yy_zz": [19.8, 18.3, 15.0], "supercells": {"small": {"atoms": 96, "nearest_image_Å": 10.6}, "main": {"atoms": 144, "nearest_image_Å": 12.4, "matrix": [[-1, 2, -1], [1, 2, 1], [2, -1, -1]], "k_point": [0.23, -0.23, -0.208]}, "large": {"atoms": 288, "nearest_image_Å": 15.9}}}, "notes_on_the_results": {"notes_with_values_in_HSE06_unless_they_name_another_method": ["In r²SCAN, at some Fermi levels, the atoms of Ba_Hf–F_i are lower as another defect of charge +1, which isn't counted. There: One O lies between the sites, with 1 O at 1.47 Å, 3 Hf at 2.08 to 2.81 Å and 1 Ba at 2.67 Å. One F lies 0.60 Å from a 3-fold site of O, with 2 Hf at 2.09 to 2.30 Å, 1 Ba at 2.43 Å and 5 O at 2.45 to 2.70 Å. One Ba lies 0.56 Å from a 7-fold site of Hf, with 9 O at 2.39 to 3.32 Å and 1 F at 2.43 Å. One O lies 0.96 Å from a 3-fold site of O, with 1 O at 1.47 Å, 2 Hf at 2.13 to 2.27 Å and 1 Ba at 2.62 Å. A 3-fold site of O is empty, 1.17 Å from the O, 3.24 Å from the F and 1.53 Å from the Ba.", "Ba_Hf–F_i(+1) has a state in which atoms of the host have joined or left their sites to take the further holes, which isn't counted. It would lie under the less positive charges for a Fermi level below 1.02 eV.", "Ba_Hf(+1) has more of the host's atoms off their sites than at -2, so its further carriers may be held by the rearranged host as much as by the defect.", "Ba_Hf(+1) wasn't searched in full, and its shape wasn't carried to further charges or to pairs, so a pair's binding against it may be too weak.", "Ba_Hf(0) has more of the host's atoms off their sites than at -2, so its further carriers may be held by the rearranged host as much as by the defect.", "Ba_Hf(+2) has a state in which atoms of the host have joined or left their sites to take the further holes, which isn't counted. It would lie under the less positive charges for a Fermi level below 0.75 eV.", "F_i(+1) is metastable: in r²SCAN the same atoms are 1.47 eV lower as another defect, which isn't counted and wasn't itself searched. There: One F lies on a 3-fold site of O, with 3 Hf at 2.15 to 2.26 Å and 5 O at 2.34 to 2.71 Å. One O lies 0.82 Å from a 3-fold site of O, with 1 O at 1.47 Å and 3 Hf at 2.15 to 2.41 Å. Those two atoms are 2.34 Å apart.", "F_i(+1) is metastable: in HSE06 the same atoms are 0.35 eV lower as another defect, which isn't counted and wasn't itself searched. There: One O lies between the sites, with 3 O at 2.05 to 2.28 Å, 3 Hf at 2.27 to 2.74 Å and 1 F at 2.35 Å. One F lies on a 3-fold site of O, with 3 Hf at 2.17 to 2.25 Å and 5 O at 2.35 to 2.66 Å. Those two atoms are 2.35 Å apart. Its largest moments, in μB, are 1.19 on O, 0.42 on O, 0.28 on O and 0.12 on O.", "F_i(0) has more of the host's atoms off their sites than at -1, so its further carriers may be held by the rearranged host as much as by the defect.", "In r²SCAN, at some Fermi levels, the atoms of F_i are lower as another defect of charge +2, which isn't counted. There: One O lies between the sites, with 1 O at 1.40 Å and 3 Hf at 2.16 to 2.76 Å. One F lies on a 3-fold site of O, with 3 Hf at 2.16 to 2.29 Å and 6 O at 2.48 to 2.76 Å. Those two atoms are 4.08 Å apart. Its largest moments, in μB, are 0.46 on O, 0.24 on O, 0.13 on O and 0.12 on O.", "In HSE06 the host traps a hole by itself, 0.10 eV from the band's edge, so a further one that a defect holds no more than 0.05 eV deeper isn't counted."]}, "run_times": ["search of many r²SCAN relaxations, four at a time, in the small cell, 11 runs (96 to 97 atoms): 1,655 to 5,561 s each on 16 vCPUs (AMD EPYC).", "r²SCAN relaxation, in the main cell, 44 runs: 67 to 705 s each on 8 vCPUs (AMD EPYC, Intel Xeon).", "HSE06 band edges, in the primitive cell (12 atoms): 17 s on 32 vCPUs (AMD EPYC).", "r²SCAN band edges, in the primitive cell, 2 runs (12 atoms): 8 to 42 s each on 32 vCPUs (AMD EPYC).", "HSE06 relaxation, in the main cell, 37 runs: 7 to 41 s each on one H100.", "r²SCAN relaxation, in the large cell: 94 s on 32 vCPUs (AMD EPYC).", "r²SCAN relaxation, in the large cell, 3 runs: 7 to 15 s each on one H100.", "PBE0 relaxation, in the main cell, 4 runs: 6 to 12 s each on one H100.", "PBE0 band edges, in the primitive cell (12 atoms): 15 s on 32 vCPUs (AMD EPYC)."]}